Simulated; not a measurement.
{"formula": "TaRu3", "space_group": "Pnma", "property": "Bader charges", "method": {"name": "r²SCAN, with Bader's analysis of the density", "program": "our DFT code", "known_error": "In our tests on over 100 crystals, our DFT code's and VASP's mean charges of an element differed by 0.01 e in the median, and by about 0.3 e at most, in perchlorates, where our DFT code's match a calculation with all the electrons."}, "notes": ["Sites are numbered by element in the order of the structure's list, and are given only where an element's atoms differ by 0.05 e or more.", "A Bader charge is not an oxidation state: in a salt it's usually smaller, and in an alloy it also counts how the atoms share the space.", "Our own script averages the atoms' charges, and gives any maximum of the density on a bond between two like atoms of a non-metal or metalloid to those atoms.", "Electrons between the atoms, as in an electride, count as an atom's unless the density has a maximum there.", "The values leave out spin–orbit coupling."], "caution": "The crystal's structure or ground state is in some doubt; see the notes after the results.", "structure": {"cell": {"a": 4.839, "b": 8.797, "c": 5.477}, "sites": [["Ta", "4c", 0.0826, 0.25, 0.108], ["Ru", "4c", 0.087, 0.25, 0.6128], ["Ru", "8d", 0.2336, 0.5064, 0.3678]], "relaxed_in": "r²SCAN", "starting_structure": "a calculated one from the Alexandria database"}, "values": {"mean_charges_e": {"Ta": 1.26, "Ru": -0.42}, "charges_of_unlike_sites_e": {"Ru1": -0.5, "Ru2": -0.38}, "mean_basin_volumes_Å3": {"Ta": 12.8, "Ru": 15.2}}, "ground_state": {"method": "r²SCAN", "program": "our DFT code", "energy_above_hull_meV_per_atom": 108, "magnetic_order": "none"}, "notes_on_the_results": {"notes": ["The remaining notes are on the crystal's structure and ground state.", "Another structure of this formula, one from the Materials Project in space group Pm-3m, lies 43 meV per atom below the crystal."]}, "run_times": {"this_property": ["Our DFT code, r²SCAN single point with Bader charges (16 atoms, 392 k-points): 14 s on 16 vCPUs (AMD EPYC)."]}}